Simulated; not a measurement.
{"formula": "Ba2PrOsO6", "space_group": "Fm-3m", "property": "band gap", "method": {"name": "HSE06, without phonons or spin–orbit coupling", "program": "our DFT code", "known_error": "In our one test on a magnet of a 4d or 5d metal HSE06's gap was about 2 eV wider than the measured one, and in 44 magnetic insulators of 3d metals it missed by 0.7 eV on average."}, "notes": ["Whether the gap is direct is judged in the zone of the magnetic cell, which is twice as large as the crystal's primitive cell and folds its bands.", "Real 4f levels can lie within the gap, and absorb light below it.", "Spin–orbit coupling, which is left out, may change this gap.", "The remaining notes are on the crystal's structure and ground state.", "Pr is calculated as trivalent, with its 4f electrons held in the core, so their moment and levels are left out. Its PAW file is pslibrary's, regenerated with an added f projector that was set by agreement with VASP.", "Pr's filled 4f level can really lie above the anions' bands, and narrow the gap greatly. Pr₂O₃'s measured optical gap is 3.9 eV (quoted by Boust et al., arXiv:2110.00400), while in our test HSE06 gave 5.3 with Pr's 4f shell frozen.", "The ground state's values with spin–orbit coupling are our DFT code's without it, plus the changes that VASP finds in r²SCAN, since our DFT code can't add it with our PAW files that hold 4f electrons in the core.", "The magnetic orders were compared without spin–orbit coupling, which is strong on Os, and can change which is lowest.", "r²SCAN can choose the wrong magnetic order, or give one to a crystal that really has none."], "values": {"band_gap_eV": 1.88, "gap_type": "indirect", "least_direct_gap_eV": 2.13, "band_gap_with_spin_orbit_eV": null}, "structure": {"cell": {"a": 8.575}, "sites": [["Ba", "8c", 0.25, 0.25, 0.25], ["Pr", "4a", 0, 0, 0], ["Os", "4b", 0.5, 0.5, 0.5], ["O", "24e", 0.2716, 0, 0]], "relaxed_in": "r²SCAN", "starting_structure": "a calculated one from the Open Quantum Materials Database"}, "ground_state": {"method": "r²SCAN", "program": "our DFT code", "energy_above_hull_meV_per_atom": 0, "band_gap_eV": 0.73, "band_gap_with_spin_orbit_eV": 0.73, "magnetic_order_without_4f_moments": "antiferromagnetic"}, "notes_on_the_results": {"notes": ["HSE06 with spin–orbit coupling isn't set up here for magnets. The change that the coupling makes in VASP's r²SCAN would leave a gap of 1.88 eV, but what it does to this partly filled shell there needn't hold in HSE06."]}, "run_times": {"this_property": ["Our DFT code, HSE06 single point with band energies (20 atoms, 32 k-points, bands at 1 k-point, spin-polarised): 2.5 min on 16 vCPUs (Intel Xeon)."]}}